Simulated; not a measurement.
{"formula": "Zr12TiZn3", "space_group": "P4/mmm", "property": "plasma frequency and Fermi velocity", "method": {"name": "r²SCAN", "program": "The DFT code and BoltzTraP2 26.3.1", "known_error": "In our tests on 28 metals, its plasma frequencies missed the measured ones by 13% in the median and were mostly too high, most of all in the magnets Fe and FeSn, at 1.7 and 2.6 times the measured."}, "notes": ["BoltzTraP2 interpolated the bands from 432 irreducible k-points. The sums over the Fermi surface are at 300 K, without spin–orbit coupling. The plasma frequency is Drude's, unscreened. All electrons are taken to have one mean free path λ, which isn't calculated. Correlations that make electrons heavier are left out."], "values": {"plasma_frequency_eV": 2.59, "rms_fermi_velocity_1e5_m_per_s": 2.38, "resistivity_times_mean_free_path_1e-16_ohm_m2": 18.9, "lowest_plasma_frequency_eV": 2.37, "highest_plasma_frequency_eV": 2.69, "resistivity_times_mean_free_path_along_best_axis_1e-16_ohm_m2": 17.0, "resistivity_times_mean_free_path_along_worst_axis_1e-16_ohm_m2": 24.0}, "structure": {"cell": {"a": 4.372, "c": 17.468}, "sites": [["Zr", "1a", 0, 0, 0], ["Zr", "1b", 0, 0, 0.5], ["Zr", "2g", 0, 0, 0.255], ["Zr", "4i", 0, 0.5, 0.127], ["Zr", "4i", 0, 0.5, 0.3765], ["Ti", "1c", 0.5, 0.5, 0], ["Zn", "1d", 0.5, 0.5, 0.5], ["Zn", "2h", 0.5, 0.5, 0.2541]], "relaxed_in": "r²SCAN", "starting_structure": "a calculated one from the Alexandria database"}, "ground_state": {"method": "r²SCAN", "program": "dft", "energy_above_hull_meV_per_atom": 50, "magnetic_order": "none"}, "notes_on_the_results": {"notes": ["The plasma frequency is 2.69 eV in the ab plane and 2.37 along c, with a root mean square of 2.59. On their own k-mesh, these sums have 0.95 states per eV and atom at the Fermi level.", "The resistivity times λ is 17.0 × 10⁻¹⁶ Ω m² in the ab plane and 24.0 along c, with a harmonic mean of 18.9."]}, "run_times": {"this_property": ["r²SCAN single point with band energies, 7 runs (16 atoms, 243 k-points): from 12 s (bands at 40 k-points) to 62 s (bands at 320 k-points) on 16 vCPUs (AMD EPYC), summing to 3.5 min.", "BoltzTraP2, band interpolation and Boltzmann transport, 4 runs (16 atoms, 16 bands): from 3 s (40 irreducible k-points) to 4 s (432 irreducible k-points) on 4 vCPUs (Intel Xeon), summing to 13 s.", "Together these used 58 vCPU-minutes."]}}